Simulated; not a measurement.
{"material": "amorphous Al₆₉Zr₁₆Ti₁₀Hf₅ oxide", "nominal_atomic_percent": {"Al": 25.99, "Hf": 1.88, "O": 62.34, "Ti": 3.77, "Zr": 6.03}, "how_its_cells_were_made": "The learned potential PET-MAD-S 1.6 cooled 6 melts of about 100 atoms (starting temperature 3100 to 3300 K) at 67 to 73 K/ps, with its pressure corrected to DFT's, to 45% of their starting temperature, and then to 300 K in a few ps. VASP, in r²SCAN+rVV10 without spin, then relaxed each glass's atoms and volume at 0 K. Springs kept the hot anions from pairing. So fast a quench leaves more disorder than a real glass has, and the composition may really crystallise or unmix.", "cell": "Number 2 of 6. One cell's values scatter about the glass's.", "atoms_in_the_cell": {"Al": 26, "Hf": 2, "O": 63, "Ti": 4, "Zr": 6}, "structure": {"method": "A learned potential's quench, last relaxed in r²SCAN+rVV10 by our DFT code.", "cubic_cell_side_angstrom": 10.32, "positions_angstrom": {"Al": [[5.64, 8.87, 3.02], [10.14, 7.2, 2.46], [8.29, 8.93, 4.77], [0.25, 0.11, 9.8], [2.34, 6.0, 2.54], [10.32, 0.28, 6.68], [8.07, 0.23, 1.87], [1.26, 2.71, 8.53], [2.58, 4.33, 5.24], [3.92, 1.97, 6.72], [3.59, 3.69, 1.78], [7.0, 2.97, 3.12], [3.42, 7.0, 7.29], [4.4, 9.4, 9.16], [7.05, 1.97, 6.22], [9.91, 3.07, 5.54], [7.25, 7.79, 0.8], [2.76, 8.05, 4.2], [4.34, 6.63, 0.07], [9.67, 7.47, 9.63], [2.95, 1.39, 0.52], [0.61, 4.94, 0.45], [3.19, 4.58, 8.45], [6.53, 5.15, 9.28], [6.74, 6.37, 6.56], [2.7, 9.69, 6.33]], "Hf": [[5.43, 2.44, 9.31], [0.48, 0.12, 3.64]], "O": [[1.82, 4.31, 1.91], [4.53, 8.09, 4.57], [7.1, 4.71, 2.66], [7.05, 3.65, 10.04], [6.12, 7.23, 2.41], [3.07, 2.79, 8.01], [7.15, 1.21, 9.41], [5.6, 2.23, 7.28], [7.5, 1.9, 1.85], [0.68, 8.71, 9.93], [4.01, 5.5, 1.43], [1.66, 0.48, 7.12], [3.38, 5.25, 3.92], [2.22, 9.76, 4.53], [2.27, 10.22, 1.18], [8.93, 7.43, 1.16], [4.25, 0.72, 9.7], [4.68, 10.28, 2.81], [2.87, 5.28, 6.74], [9.94, 9.16, 5.65], [8.83, 10.06, 3.39], [1.02, 3.81, 4.53], [9.57, 2.89, 8.99], [5.95, 9.34, 8.32], [3.1, 7.68, 2.49], [3.34, 6.32, 8.96], [0.5, 1.73, 2.6], [7.49, 5.47, 7.86], [3.46, 2.81, 5.28], [10.18, 1.33, 5.29], [9.8, 3.55, 1.04], [7.55, 7.9, 6.21], [0.6, 3.43, 7.02], [5.01, 4.44, 8.77], [1.21, 6.57, 1.16], [0.63, 8.79, 2.43], [1.44, 1.45, 9.76], [6.14, 6.61, 10.19], [6.39, 2.09, 4.56], [9.6, 0.12, 8.26], [9.6, 5.64, 9.75], [10.21, 6.92, 7.77], [1.32, 6.82, 3.97], [5.18, 7.02, 6.93], [9.05, 7.41, 4.04], [2.23, 7.81, 6.08], [7.43, 0.25, 6.63], [3.07, 2.03, 2.31], [9.89, 5.41, 2.67], [6.64, 9.37, 4.4], [8.13, 8.43, 9.42], [8.37, 3.09, 6.52], [9.53, 5.36, 5.8], [3.85, 2.97, 0.21], [3.6, 8.86, 7.67], [5.08, 3.42, 2.84], [4.23, 0.38, 5.94], [6.83, 9.37, 1.51], [6.54, 5.58, 5.01], [1.57, 4.32, 9.35], [3.89, 8.33, 0.13], [9.25, 0.62, 0.56], [8.88, 3.34, 3.92]], "Ti": [[7.67, 10.04, 8.5], [0.25, 3.47, 2.81], [2.05, 8.53, 1.08], [8.57, 2.49, 0.12]], "Zr": [[9.48, 4.74, 7.88], [4.37, 1.56, 3.77], [0.22, 7.19, 5.83], [5.67, 9.0, 6.2], [8.43, 5.4, 4.02], [5.35, 5.61, 3.3]]}}, "density": {"method": "The volume that VASP's r²SCAN+rVV10 gave after the learned potential's quench.", "known_error": "It was 4% from the measured density (root mean square) in 45 oxide glasses and dense films.", "g_per_cm3": 4.24}, "thermal_conductivity": {"method": "Calculated by the harmonic theory of Allen and Feldman, in r²SCAN+rVV10 without spin, by our plane-wave PAW DFT code. That relaxed the cell's atoms again at its volume, to 0.003 eV/Å, and found its force constants by perturbation theory, at 500 eV and Γ. They were interpolated to 4×4×4 wavevectors, with the long-ranged forces of the Born charges. A mode's diffusivity sums its couplings to the others by the heat flux, and we gave that sum's delta function a Gaussian's standard deviation of 1.4 meV, which is four spacings of the lower half of the modes. The modes have Bose–Einstein statistics, and the structure is frozen at every temperature. Anharmonicity, the long free paths of sound waves, any electrons' heat and a film's interfaces are left out.", "known_error": "It usually reads low, and it failed its check on films. For about 55 bulk oxide glasses at room temperature, it gave a median 0.8 of the measured value, and 0.65 to 1.1 for eight in ten. About a quarter of those were measured as diffusivities, which we multiplied by our own heat capacities. For 19 oxide and nitride films the median was 0.8 too, but that range was 0.5 to 1.6, and it predicted the changes between one laboratory's films no better than assuming none. In–Zn and In–Ga–Zn oxides read 0.45 to 0.75, and no oxide of Hf or Zr could be checked. Other temperatures are nearly unchecked, and the cold values can be much lower still, as Si₃N₄'s was at 100 K.", "at_300_k_w_per_m_k": 1.25, "along_x_y_and_z_at_300_k_w_per_m_k": [1.19, 1.36, 1.21], "by_temperature_w_per_m_k": {"100 K": 0.477, "150 K": 0.757, "200 K": 0.974, "250 K": 1.13, "300 K": 1.25, "400 K": 1.4, "500 K": 1.49, "600 K": 1.54}}, "dielectric_response": {"method": "Perturbation theory in r²SCAN+rVV10 by our DFT code, on a shifted 2×2×2 mesh, with the ions' part from the harmonic modes at Γ. One soft mode can dominate that part in a cell.", "known_error": "These weren't themselves checked against measurements. In 356 oxide cells both constants were a median 2% above those of a method in VASP, whose static constant erred by about 25% against measured oxides. That one was 1.6 to 1.8 times too high for five of nine films with much La or Zr, and only 0.4 to 0.6 of the four highest measured constants, those of Nb₂O₅, SrTa₂O₆, LaLuO₃ and a bismuth borate.", "electronic_dielectric_constant": 3.6, "static_dielectric_constant": 13.8, "mean_born_charges_e": {"Al": 2.97, "Hf": 4.71, "O": -2.12, "Ti": 4.73, "Zr": 4.67}}, "run_times": ["r²SCAN+rVV10 relaxation, perturbation theory with a field and Allen–Feldman sums in our DFT code (101 atoms): 378 s on 16 vCPUs (AMD EPYC)."]}